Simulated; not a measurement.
{"formula": "Sr2Ga3Ge", "space_group": "Pmm2", "property": "plasma frequency and Fermi velocity", "method": {"name": "r²SCAN", "program": "The DFT code and BoltzTraP2 26.3.1", "known_error": "In our tests on 28 metals, its plasma frequencies missed the measured ones by 13% in the median and were mostly too high, most of all in the magnets Fe and FeSn, at 1.7 and 2.6 times the measured."}, "notes": ["BoltzTraP2 interpolated the bands from 234 irreducible k-points. The sums over the Fermi surface are at 300 K, without spin–orbit coupling. The plasma frequency is Drude's, unscreened. All electrons are taken to have one mean free path λ, which isn't calculated. Correlations that make electrons heavier are left out."], "structure": {"cell": {"a": 4.294, "b": 4.747, "c": 7.415}, "sites": [["Sr", "1a", 0, 0, 0], ["Sr", "1c", 0.5, 0, 0.4953], ["Ga", "1b", 0, 0.5, 0.3364], ["Ga", "1b", 0, 0.5, 0.6683], ["Ga", "1d", 0.5, 0.5, 0.8256], ["Ge", "1d", 0.5, 0.5, 0.1612]], "relaxed_in": "r²SCAN", "starting_structure": "a calculated one from the Alexandria database"}, "values": {"plasma_frequency_eV": 3.1, "rms_fermi_velocity_1e5_m_per_s": 6.01, "resistivity_times_mean_free_path_1e-16_ohm_m2": 31.5, "lowest_plasma_frequency_eV": 2.94, "highest_plasma_frequency_eV": 3.32, "resistivity_times_mean_free_path_along_best_axis_1e-16_ohm_m2": 27.0, "resistivity_times_mean_free_path_along_worst_axis_1e-16_ohm_m2": 35.8}, "ground_state": {"method": "r²SCAN", "program": "dft", "energy_above_hull_meV_per_atom": 5, "magnetic_order": "none"}, "notes_on_the_results": {"notes": ["The plasma frequency is 3.32 eV along b, 3.02 along a and 2.94 along c, with a root mean square of 3.10. On their own k-mesh, these sums have 0.26 states per eV and atom at the Fermi level.", "The resistivity times λ is 27.0 × 10⁻¹⁶ Ω m² along b, 33.0 along a and 35.8 along c, with a harmonic mean of 31.5.", "The remaining notes are on the crystal's structure and ground state.", "The crystal lies 5 meV per atom above another structure of this formula, one from OQMD in space group Fmmm."]}, "run_times": {"this_property": ["r²SCAN single point with band energies (6 atoms, 288 k-points, bands at 96 k-points): 18 s on 4 vCPUs (AMD EPYC).", "r²SCAN single point with band energies, 2 runs (6 atoms, 288 k-points): 9 s (bands at 234 k-points) and 17 s (bands at 320 k-points) on 16 vCPUs (AMD EPYC).", "BoltzTraP2, band interpolation and Boltzmann transport, 2 runs (6 atoms, 4 bands): 4 s (234 irreducible k-points) and 5 s (96 irreducible k-points) on 4 vCPUs (AMD EPYC).", "Together these used 8.7 vCPU-minutes."]}}